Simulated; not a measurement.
{"formula": "CuGa5Te8", "space_group": "C2", "property": "band gap under pressure", "method": {"name": "r²SCAN+rVV10, from cells of slightly less and more volume with the shape and atoms relaxed, at 0 K", "program": "dft", "known_error": "In our tests of r²SCAN on nine mostly stiff crystals without moments, the gap's dE/d ln V was on average 1.0 eV from the measured one and its dE/dP 7 meV per GPa, though a soft crystal's error per GPa can be many times that."}, "notes": ["The remaining notes are on the crystal's structure and ground state.", "The ground state's two gaps alone don't show whether spin–orbit coupling has inverted the bands.", "r²SCAN+rVV10 puts Cu's and Ag's filled d levels too high, so such a compound's gap is typically 0.6 to 1.1 eV too narrow, and can close.", "With spin–orbit coupling a gap in r²SCAN+rVV10 is usually too narrow, unless the bands are inverted, so it needn't be nearer the real one than the gap without."], "caution": "Some of these results are doubtful; see the notes after them.", "structure": {"cell": {"a": 8.399, "b": 11.806, "c": 8.395, "beta": 89.92}, "sites": [["Cu", "2a", 0, 0, 0], ["Ga", "2a", 0, 0.4889, 0], ["Ga", "2b", 0, 0.0103, 0.5], ["Ga", "2b", 0, 0.4992, 0.5], ["Ga", "4c", 0.2368, 0.2496, 0.7531], ["Te", "4c", 0.0123, 0.6337, 0.7523], ["Te", "4c", 0.0224, 0.1303, 0.2427], ["Te", "4c", 0.2417, 0.8684, 0.9858], ["Te", "4c", 0.2468, 0.8667, 0.5192]], "relaxed_in": "r²SCAN+rVV10", "starting_structure": "a guess, made by putting other elements into another crystal's structure, and relaxing or resizing it with learned potentials"}, "values": {"gap_slope_with_pressure_meV_per_GPa": null, "gap_slope_with_log_volume_eV": null, "least_direct_gap_slope_with_log_volume_eV": -0.69, "hydrostatic_bulk_modulus_GPa": 37.9}, "ground_state": {"method": "r²SCAN+rVV10", "program": "dft", "energy_above_hull_meV_per_atom": 0, "band_gap_eV": 0.39, "band_gap_with_spin_orbit_eV": 0.23, "magnetic_order": "none"}, "notes_on_the_results": {"notes": ["With 1% less and more volume (steps of 0.01 in ln V), and the shape and atoms relaxed, the pressure changes by +0.39 and −0.37 GPa, which is a bulk modulus of 37.9 GPa. Each 1% of volume changes a by 0.34%, b by 0.33% and c by 0.34%, and the angles too.", "The r²SCAN+rVV10 gap changes by −13 meV when squeezed and by −8 meV when stretched. Those make no single slope, as the bottom of the conduction bands moves to another k-point when squeezed. The squeezed side alone gives a dE/d ln V of 1.32 eV and the stretched side −0.75, and neither counts as a result.", "The least direct gap changes by +6 meV when squeezed and by −8 meV when stretched, so its dE/d ln V is −0.69 eV and its dE/dP is 18.2 meV per GPa.", "A slope of under 1 eV in the volume is within the method's error, so even its sign is unsure.", "Spin–orbit coupling may invert the bands, and these values, which leave it out, could then be far off.", "The remaining notes are on the crystal's structure and ground state.", "An estimate puts this formula's other structure higher. It rests on a stored DFT result in the DFT code's r²SCAN, shifted by a fit to the scale of the DFT code's r²SCAN+rVV10. Only the shift depends on a structure that a learned potential relaxed."]}, "run_times": {"this_property": ["r²SCAN+rVV10 relaxation in a fixed cell, 9 runs (14 atoms, 5×5×5 k-mesh): from 20 s (1 step) to 65 s (6 steps) on 16 vCPUs (AMD EPYC), summing to 5.5 min.", "r²SCAN+rVV10 single point with band energies, 3 runs (14 atoms, 63 k-points, bands at 32 k-points): 14 to 16 s each on 16 vCPUs (AMD EPYC), summing to 46 s.", "Together these used 1.7 vCPU-hours."]}}